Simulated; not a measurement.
{"formula": "Mg3ZnV8O16", "space_group": "C2", "property": "relaxed structure and formation energy", "method": {"name": "r²SCAN+U (U = 1 eV on V)", "program": "dft", "known_error": "On oxides and halides with a U in our tests, it missed measured formation enthalpies by 0.03 eV per atom and volumes by 1% on average. Its competing phases and elements may have used one too. Put on one zero, their energies agreed within 0.13 meV per atom in nine of ten, but about one magnetic run in fifty ended in another state."}, "notes": ["A learned potential took the relaxation's first steps, and DFT finished it. No distortion of lower symmetry was looked for, except any that an order of spins or orbitals brings, so the crystal may be unstable against one.", "The hull is built from a list of measured and predicted phases of these elements, in the same method. Most of those were relaxed by a learned potential and then loosely by DFT, which in a few left the potential's cell as it was.", "The energies of the metals with a U, and of O₂, F₂ and Cl₂, each have a shift that is fitted to measured formation enthalpies.", "A label such as Mg1 counts that element's sites, in the structure's order.", "The formation energy is relative to hcp Mg, hcp Zn, V's fitted energy and O₂'s fitted energy.", "In our tests on oxides, the gap in r²SCAN with a U missed measured ones by 0.5 eV on average, and was about as often too wide as too narrow.", "r²SCAN+U can choose the wrong magnetic order, or give one to a crystal that really has none.", "With a U, an order of the d orbitals can distort a crystal far more than it really does."], "caution": "Some of these results are doubtful; see the notes after them.", "structure": {"cell": {"a": 8.468, "b": 8.34, "c": 8.468, "beta": 90}, "sites": [["Mg", "2a", 0, 0, 0], ["Mg", "4c", 0.2499, 0.2499, 0.749], ["Zn", "2b", 0, 0.4998, 0.5], ["V", "4c", 0.124, 0.1249, 0.3745], ["V", "4c", 0.1238, 0.3755, 0.1258], ["V", "4c", 0.1241, 0.625, 0.874], ["V", "4c", 0.1239, 0.8753, 0.6252], ["O", "4c", 0.1115, 0.8857, 0.3807], ["O", "4c", 0.1118, 0.3854, 0.8806], ["O", "4c", 0.1196, 0.1146, 0.611], ["O", "4c", 0.12, 0.615, 0.1111], ["O", "4c", 0.1307, 0.1357, 0.1385], ["O", "4c", 0.1308, 0.6353, 0.6381], ["O", "4c", 0.1389, 0.3649, 0.3702], ["O", "4c", 0.1388, 0.8648, 0.8693]], "relaxed_in": "r²SCAN+U (U = 1 eV on V)", "before_relaxation": {"source": "a guess, made by putting other elements into another crystal's structure, and relaxing or resizing it with learned potentials", "space_group": "P-4m2", "cell": {"a": 5.943, "c": 8.399}, "sites": [["Mg", "1a", 0, 0, 0], ["Mg", "2g", 0, 0.5, 0.2505], ["Zn", "1c", 0.5, 0.5, 0.5], ["V", "4j", 0.2489, 0, 0.3761], ["V", "4k", 0.2506, 0.5, 0.8747], ["O", "4j", 0.2309, 0, 0.6158], ["O", "4j", 0.2692, 0, 0.1355], ["O", "4k", 0.2301, 0.5, 0.6337], ["O", "4k", 0.269, 0.5, 0.1154]]}}, "values": {"formation_energy_eV_per_atom": -2.611, "energy_above_hull_meV_per_atom": 0, "band_gap_eV": 1.41, "density_g_per_cm3": 4.45, "volume_Å3_per_atom": 10.68, "magnetic_order": "antiferromagnetic", "kind_of_order_is_decided_in_this_method": true, "net_moment_μB_per_formula_unit": 0.0, "dimensions_of_bonding": 3, "is_polar": false, "nearest_neighbours_Å": {"Mg–O": 1.96, "Zn–O": 1.96, "V–O": 2.0}, "neighbours": {"Mg1 and Mg2": "4 O at 1.96 to 1.97 Å [MgO₄ tetrahedron]", "Zn": "4 O (2 at 1.96 and 2 at 1.97 Å) [ZnO₄ tetrahedron]", "V1, V2, V3 and V4": "6 O at 2.00 to 2.08 Å [VO₆ octahedron, angles 84 to 96°]", "O1, O2, O3, O4, O5 and O8": "1 Mg at 1.96 to 1.97 Å and 3 V at 2.00 to 2.08 Å", "O6 and O7": "1 Zn at 1.96 to 1.97 Å and 3 V at 2.00 to 2.08 Å"}, "shortest_distances_of_other_pairs_Å": {"V–V": 2.96, "Mg–V": 3.46, "Zn–V": 3.47, "Mg–Zn": 3.64, "Mg–Mg": 3.65}, "lowest_mixture_of_other_formulas": [{"formula": "MgV2O4", "space_group": "I4_1/a", "share_of_atoms": 0.75, "formation_energy_eV_per_atom": -2.7, "structure_is_from": "the Materials Project"}, {"formula": "ZnV2O4", "space_group": "I4_1/a", "share_of_atoms": 0.25, "formation_energy_eV_per_atom": -2.34, "structure_is_from": "the Materials Project"}], "energy_above_that_mixture_meV_per_atom": 0}, "notes_on_the_results": {"notes": ["The crystal's structure is within 0.1 Å of space group C222.", "The crystal's relaxation began in space group P-4m2 with 28 atoms in the primitive cell, and didn't keep that symmetry.", "Through its 4 O, each Mg shares corners with 12 V. Through its 4 O, Zn shares corners with 12 V. Through their 6 O, V1 and V4 each share edges with 6 V, and corners with 4 Mg and 2 Zn. Through their 6 O, V2 and V3 each share edges with 6 V, and corners with 5 Mg and 1 Zn.", "No other structure of this formula was found to lie lower.", "Occupations of the d shells' natural orbitals, out of 1 for each spin, with U = 1 eV on V: V4, majority 0.98, 0.95, 0.27, 0.23, 0.15 and minority 0.23, 0.21, 0.11, 0.08 × 2; V1, majority 0.98, 0.95, 0.27, 0.23, 0.15 and minority 0.23, 0.21, 0.11, 0.08, 0.07; V3, majority 0.99, 0.95, 0.27, 0.23, 0.15 and minority 0.23, 0.21, 0.11, 0.08 × 2; V2, majority 0.99, 0.96, 0.28, 0.23, 0.15 and minority 0.23, 0.21, 0.11, 0.08, 0.07.", "The electrons with a U may settle in several states, and this is the lowest that a search found in this cell. The orbitals with a U have less symmetry than the starting structure, and the atoms were free to follow.", "Whether the band gap is direct is left open, since the calculated cell, of 56 atoms, is nearly 4 copies of a smaller one, whose bands it folds together."]}, "run_times": {"relaxation_and_ground_state": ["The learned potential PET-OMat, first guess at the structure, which DFT may not use (28 atoms): 9 s on 4 vCPUs (AMD EPYC).", "r²SCAN+U single point, 3 runs (28 atoms): from 19 s (32 k-points, light settings) to 3.5 min (36 k-points, spin-polarised) on 4 vCPUs (AMD EPYC), summing to 4.7 min.", "r²SCAN+U single point, 63 runs (spin-polarised): from 15 s (56 atoms, 12 k-points, light settings) to 54 s (28 atoms, 32 k-points, light settings) on 16 vCPUs, summing to 28 min.", "r²SCAN+U search for the lowest filling of the orbitals, 3 runs (spin-polarised, light settings): from 51 s (56 atoms, 4 k-points) to 22 min (28 atoms, 8 k-points) on 4 vCPUs (AMD EPYC), summing to 30 min.", "r²SCAN+U relaxation, 9 runs (spin-polarised): from 37 s (28 atoms, 36 k-points, 6 steps) to 5.8 min (56 atoms, 90 k-points, 2 steps) on 16 vCPUs, summing to 18 min.", "r²SCAN+U single point with band energies, 3 runs (56 atoms, 90 k-points, spin-polarised): from 1.9 min (bands at 9 k-points) to 2.8 min (bands at 54 k-points) on 16 vCPUs (AMD EPYC), summing to 6.9 min.", "Together these used 16 vCPU-hours."]}}